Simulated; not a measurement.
{"formula": "Ag4Bi2O5", "space_group": "Pnna", "property": "phonon spectrum", "method": {"name": "harmonic phonons by finite displacements in r²SCAN", "program": "The DFT code for the forces and phonopy 4.13 for the interpolation, with our own scripts for the force constants and sums", "known_error": "In our tests of r²SCAN on insulators without moments, the highest optical frequency at Γ, without any longitudinal shift, was typically 1.3% from the measured one (91 crystals) and the entropy at 298 K 1.2% (62), with nine in ten within about 6 and 4%, but one soft polar mode was 30% too low."}, "notes": ["The force constants are from frozen waves at 8 distinct wavevectors, on a superlattice that is at least 11 Å across.", "The LO–TO splitting is from Born charges and ε∞ found by perturbation theory with r²SCAN.", "The sums over the modes are given whether or not the crystal survives to each temperature, and leave out anharmonicity and thermal expansion.", "An instability between the calculated wavevectors could be missed, as could a weak one to a uniform strain.", "The Debye temperature is that of a Debye spectrum with the same mean frequency, and can lie far from the usual one, which rests on the sound waves.", "The dispersion's lines are in the reciprocal axes of the conventional cell, and run from Γ up to the wave that doubles the primitive cell. A point with * is interpolated, which is least sure for the lowest branches, and can make a real mode imaginary. At ζ = 0 the longitudinal modes have their shift for that direction. Only the lowest and the highest modes are listed, and … stands for the rest.", "Wavevectors q are in the reciprocal axes of the conventional cell.", "The vibrations are calculated without spin–orbit coupling, which can shift them with such heavy atoms.", "The remaining notes are on the crystal's structure and ground state.", "r²SCAN puts Cu's and Ag's filled d levels too high, so such a compound's gap is typically 0.8 to 1.5 eV too narrow, and can close."], "values": {"has_imaginary_modes": false, "highest_frequency_cm-1": 610, "optical_frequencies_at_gamma_cm-1": [26, 28, 29, 36, 38, 41, 46, 48, 50, 53, 53, 53, 57, 58, 58, 59, 60, 62, 62, 63, 63, 66, 67, 68, 69, 69, 71, 71, 74, 74, 74, 75, 76, 77, 80, 80, 82, 83, 83, 83, 84, 84, 87, 88, 88, 94, 97, 98, 103, 104, 106, 109, 109, 110, 117, 121, 121, 123, 124, 133, 134, 143, 144, 144, 145, 145, 147, 156, 172, 173, 192, 193, 195, 204, 213, 217, 227, 245, 263, 274, 277, 297, 298, 314, 316, 322, 333, 333, 348, 348, 352, 353, 354, 354, 356, 362, 375, 395, 398, 400, 400, 402, 405, 414, 417, 430, 431, 433, 436, 442, 450, 454, 476, 485, 503, 506, 514, 517, 525, 533, 546, 561, 564, 572, 578, 600, 601, 605, 607], "frequencies_at_zone_boundary_cm-1": {"q = (1/2, 0, 0)": [14, 14, 18, 18, 36, 36, 41, 41, 45, 45, 50, 50, 53, 53, 53, 53, 56, 56, 58, 58, 60, 60, 63, 63, 64, 64, 68, 68, 69, 69, 74, 74, 74, 74, 75, 75, 78, 78, 79, 79, 84, 84, 88, 88, 88, 88, 90, 90, 93, 93, 95, 95, 105, 105, 109, 109, 113, 113, 120, 120, 131, 131, 133, 133, 143, 143, 146, 146, 146, 146, 167, 167, 188, 188, 194, 194, 214, 214, 230, 230, 273, 273, 274, 274, 318, 318, 319, 319, 320, 320, 336, 336, 350, 350, 353, 353, 366, 366, 374, 374, 380, 380, 405, 405, 418, 418, 418, 418, 425, 425, 436, 436, 444, 444, 480, 480, 491, 491, 515, 515, 518, 518, 545, 545, 563, 563, 575, 575, 601, 601, 606, 606], "q = (0, 0, 1/2)": [21, 21, 26, 26, 34, 34, 34, 34, 45, 45, 46, 46, 48, 48, 50, 50, 55, 55, 57, 57, 61, 61, 62, 62, 64, 64, 68, 68, 71, 71, 72, 72, 76, 76, 77, 77, 79, 79, 82, 82, 85, 85, 86, 86, 86, 86, 89, 89, 100, 100, 104, 104, 104, 104, 109, 109, 112, 112, 119, 119, 127, 127, 137, 137, 143, 143, 147, 147, 154, 154, 163, 163, 180, 180, 194, 194, 209, 209, 220, 220, 253, 253, 274, 274, 312, 312, 314, 314, 325, 325, 327, 327, 339, 339, 356, 356, 366, 366, 381, 381, 401, 401, 401, 401, 408, 408, 416, 416, 423, 423, 429, 429, 441, 441, 454, 454, 501, 501, 515, 515, 517, 517, 537, 537, 576, 576, 586, 586, 604, 604, 607, 607], "q = (0, 1/2, 1/2)": [26, 26, 32, 32, 38, 38, 42, 42, 45, 45, 48, 48, 52, 52, 53, 53, 57, 57, 57, 57, 60, 60, 61, 61, 63, 63, 67, 67, 71, 71, 73, 73, 74, 74, 74, 74, 76, 76, 80, 80, 87, 87, 91, 91, 92, 92, 98, 98, 98, 98, 100, 100, 102, 102, 106, 106, 111, 111, 121, 121, 125, 125, 136, 136, 142, 142, 148, 148, 153, 153, 165, 165, 187, 187, 198, 198, 215, 215, 221, 221, 243, 243, 286, 286, 294, 294, 310, 310, 328, 328, 337, 337, 341, 341, 354, 354, 368, 368, 379, 379, 382, 382, 405, 405, 408, 408, 417, 417, 421, 421, 432, 432, 443, 443, 444, 444, 514, 514, 526, 526, 532, 532, 547, 547, 568, 568, 582, 582, 598, 598, 610, 610], "q = (1/2, 0, 1/2)": [28, 28, 29, 29, 37, 37, 40, 40, 40, 40, 47, 47, 49, 49, 51, 51, 51, 51, 55, 55, 61, 61, 62, 62, 66, 66, 67, 67, 71, 71, 71, 71, 76, 76, 76, 76, 77, 77, 79, 79, 84, 84, 86, 86, 91, 91, 93, 93, 97, 97, 101, 101, 104, 104, 109, 109, 111, 111, 120, 120, 129, 129, 138, 138, 144, 144, 148, 148, 152, 152, 165, 165, 191, 191, 192, 192, 217, 217, 220, 220, 271, 271, 288, 288, 293, 293, 319, 319, 325, 325, 325, 325, 343, 343, 344, 344, 360, 360, 376, 376, 395, 395, 395, 395, 422, 422, 424, 424, 427, 427, 429, 429, 438, 438, 450, 450, 501, 501, 511, 511, 522, 522, 537, 537, 578, 578, 582, 582, 605, 605, 607, 607], "q = (1/2, 1/2, 1/2)": [29, 29, 35, 35, 41, 41, 45, 45, 45, 45, 46, 46, 52, 52, 54, 54, 56, 56, 57, 57, 59, 59, 61, 61, 63, 63, 65, 65, 71, 71, 73, 73, 74, 74, 76, 76, 77, 77, 78, 78, 84, 84, 86, 86, 97, 97, 97, 97, 99, 99, 101, 101, 103, 103, 109, 109, 111, 111, 118, 118, 127, 127, 131, 131, 145, 145, 149, 149, 153, 153, 167, 167, 198, 198, 202, 202, 206, 206, 222, 222, 269, 269, 280, 280, 296, 296, 297, 297, 330, 330, 332, 332, 340, 340, 346, 346, 364, 364, 371, 371, 393, 393, 394, 394, 421, 421, 422, 422, 428, 428, 431, 431, 437, 437, 441, 441, 518, 518, 519, 519, 540, 540, 542, 542, 569, 569, 580, 580, 599, 599, 610, 610], "q = (0, 1/2, 0)": [34, 34, 37, 37, 42, 42, 44, 44, 51, 51, 53, 53, 56, 56, 56, 56, 57, 57, 59, 59, 62, 62, 65, 65, 66, 66, 68, 68, 68, 68, 70, 70, 72, 72, 74, 74, 77, 77, 77, 77, 80, 80, 84, 84, 90, 90, 97, 97, 99, 99, 99, 99, 102, 102, 103, 103, 117, 117, 118, 118, 126, 126, 130, 130, 144, 144, 144, 144, 160, 160, 163, 163, 189, 189, 203, 203, 208, 208, 220, 220, 245, 245, 284, 284, 289, 289, 323, 323, 335, 335, 339, 339, 342, 342, 356, 356, 358, 358, 376, 376, 381, 381, 404, 404, 406, 406, 420, 420, 427, 427, 438, 438, 443, 443, 444, 444, 517, 517, 521, 521, 534, 534, 546, 546, 565, 565, 572, 572, 605, 605, 607, 607], "q = (1/2, 1/2, 0)": [39, 39, 39, 39, 41, 41, 41, 41, 52, 52, 52, 52, 57, 57, 57, 57, 60, 60, 60, 60, 63, 63, 63, 63, 65, 65, 65, 65, 68, 68, 68, 68, 73, 73, 73, 73, 76, 76, 76, 76, 80, 80, 80, 80, 93, 93, 93, 93, 98, 98, 98, 98, 103, 103, 103, 103, 118, 118, 118, 118, 128, 128, 128, 128, 145, 145, 145, 145, 162, 162, 162, 162, 202, 202, 202, 202, 214, 214, 214, 214, 275, 275, 275, 275, 299, 299, 299, 299, 334, 334, 334, 334, 345, 345, 345, 345, 364, 364, 364, 364, 392, 392, 392, 392, 425, 425, 425, 425, 431, 431, 431, 431, 440, 440, 440, 440, 518, 518, 518, 518, 540, 540, 540, 540, 569, 569, 569, 569, 606, 606, 606, 606]}, "dispersion_cm-1": {"(ζ, 0, 0)": {"ζ = 0": [0, 0, 0, 26, 28, 29, 36, 38, 41, 47, 48, 50, 53, 53, 53, 57, 57, 58, "…", 578, 600, 601, 605, 607], "ζ = 1/4*": [7, 10, 20, 22, 24, 36, 38, 41, 44, 45, 47, 50, 51, 52, 54, "…", 577, 600, 601, 605, 607], "ζ = 1/2": [14, 14, 18, 18, 36, 36, 41, 41, 45, 45, 50, 50, 53, 53, 53, 53, 56, 56, 58, 58, 60, 60, 63, 63, 64, 64, 68, 68, 69, 69, "…", 545, 545, 563, 563, 575, 575, 601, 601, 606, 606]}, "(0, ζ, 0)": {"ζ = 0": [0, 0, 0, 26, 29, 30, 36, 38, 41, 47, 48, 50, 53, 53, 53, 57, 58, 58, "…", 585, 600, 601, 605, 607], "ζ = 1/4*": [20, 22, 33, 34, 36, 38, 38, 44, 44, 46, 50, 52, 54, 54, 56, "…", 578, 603, 604, 605, 608], "ζ = 1/2": [34, 34, 37, 37, 42, 42, 44, 44, 51, 51, 53, 53, 56, 56, 56, 56, 57, 57, 59, 59, 62, 62, 65, 65, 66, 66, 68, 68, 68, 68, "…", 546, 546, 565, 565, 572, 572, 605, 605, 607, 607]}, "(0, 0, ζ)": {"ζ = 0": [0, 0, 0, 26, 28, 29, 37, 38, 41, 47, 48, 50, 53, 53, 53, 57, 57, 58, "…", 594, 600, 601, 605, 607], "ζ = 1/4*": [11, 14, 23, 25, 28, 32, 38, 39, 40, 43, 45, 48, 52, 52, 53, 53, 56, "…", 592, 603, 603, 605, 608], "ζ = 1/2": [21, 21, 26, 26, 34, 34, 34, 34, 45, 45, 46, 46, 48, 48, 51, 51, 55, 55, 57, 57, 61, 61, 62, 62, 64, 64, 68, 68, 71, 71, "…", 537, 537, 576, 576, 586, 586, 604, 604, 607, 607]}}, "density_of_states": {"bin_width_cm-1": 40, "percent_of_modes": [5, 25, 15, 8, 4, 4, 2, 4, 6, 5, 7, 3, 3, 3, 3, 3]}, "mean_frequency_cm-1": 226, "mean_frequency_by_element_cm-1": {"Ag": 103, "Bi": 105, "O": 372}, "debye_temperature_of_the_mean_frequency_K": 433, "widest_gap_cm-1": 12, "branch_groups": [{"branches": 80, "range_cm-1": [0, 232], "kinetic_energy_percent": {"Ag": 56, "Bi": 29, "O": 15}}, {"branches": 44, "range_cm-1": [243, 549], "kinetic_energy_percent": {"O": 92}}, {"branches": 8, "range_cm-1": [561, 610], "kinetic_energy_percent": {"O": 95}}], "zero_point_energy_meV_per_atom": 42.0, "vibrational_free_energy_meV_per_atom": {"50 K": 41, "100 K": 36, "200 K": 15, "298 K": -15, "600 K": -148, "1000 K": -383}, "vibrational_entropy_J_per_K_mol_atoms": {"50 K": 6.1, "100 K": 13.9, "200 K": 25.4, "298 K": 33.6, "600 K": 49.8, "1000 K": 62.2}, "isochoric_heat_capacity_J_per_K_mol_atoms": {"50 K": 8.8, "100 K": 13.8, "200 K": 19.2, "298 K": 21.8, "600 K": 24.0, "1000 K": 24.6}, "isochoric_specific_heat_at_298_K_J_per_g_K": 0.257, "mean_on_site_force_constant_N_per_m": {"Ag": 114, "Bi": 230, "O": 151}, "rms_displacement_along_one_axis_at_298_K_Å": {"Ag": 0.129, "Bi": 0.105, "O": 0.126}, "rms_displacement_along_one_axis_at_0_K_Å": {"Ag": 0.046, "Bi": 0.034, "O": 0.063}, "rms_displacement_by_axis_at_298_K_Å": {"Ag": {"a": 0.124, "b": 0.134, "c": 0.13}, "Bi": {"a": 0.101, "b": 0.106, "c": 0.109}, "O": {"a": 0.112, "b": 0.143, "c": 0.121}}}, "structure": {"cell": {"a": 14.286, "b": 5.836, "c": 8.73}, "sites": [["Ag", "4c", 0.25, 0, 0.0632], ["Ag", "4d", 0.748, 0.25, 0.25], ["Ag", "8e", 0.0795, 0.511, 0.6427], ["Bi", "8e", 0.1114, 0.5039, 0.0845], ["O", "4c", 0.25, 0, 0.563], ["O", "8e", 0.0444, 0.0536, 0.6271], ["O", "8e", 0.115, 0.6359, 0.4185]], "relaxed_in": "r²SCAN", "starting_structure": "a measured one from the Crystallography Open Database"}, "ground_state": {"method": "r²SCAN", "program": "dft", "energy_above_hull_meV_per_atom": 6, "magnetic_order": "none"}, "notes_on_the_results": {"notes": ["The optical frequencies at Γ are without the shift of the longitudinal modes, which takes none above the highest.", "The zone's boundary is listed only where a wave doubles the cell. The softest mode there has 46% of its kinetic energy on Ag and 45% on Bi, and moves the atoms mostly along c."]}, "run_times": {"this_property": ["r²SCAN single point, 157 runs: from 34 s (44 atoms, 48 k-points) to 4.6 min (88 atoms, 24 k-points) on 16 vCPUs (AMD EPYC), summing to 8.0 h.", "r²SCAN DFPT permittivity and Born charges with their ground state (44 atoms, 24 k-points, further k-points of its own for the field's response): 2.5 min on 16 vCPUs (AMD EPYC).", "phonopy, phonon spectrum and thermal properties from given force constants (44 atoms): 9 s on 4 vCPUs (AMD EPYC).", "phonopy, phonon density of states from given force constants (44 atoms): 4 s on 4 vCPUs (AMD EPYC).", "phonopy, phonon dispersion from given force constants (44 atoms): 2 s on 4 vCPUs (AMD EPYC).", "Together these used 129 vCPU-hours."]}}